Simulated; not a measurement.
{"formula": "SrCoZn2Ga", "space_group": "P4/mmm", "property": "orbital make-up of the electronic states", "method": {"name": "r²SCAN, with Löwdin's projections of the states", "program": "our DFT code", "known_error": "In our tests on 61 crystals, our DFT code and VASP agreed within 0.05 eV on a centre and 1 point on a share nine times in ten, but another choice of orbitals often changes a share by 10 to 60% of itself, and typically moves a centre by 0.1 eV, or by 0.3 for an early metal's d and 0.7 for a metal's p."}, "notes": ["Our DFT code projects the states on free atoms' orbitals, made orthogonal by Löwdin's method, and our own script averages over energy, so counts and shares are approximate.", "A shell's centre is the mean energy of the middle 80% of its filled states, over all its element's atoms, and its marks are the means around their 10% and 90% points. Its count includes its share of the bonds, so a formally empty shell has one too.", "In our tests against measurement (in arXiv:1505.05245 and arXiv:2007.11150), r²SCAN put the d states of Zn and Cd 1.6 to 3.2 eV too high.", "Energies are from the Fermi level, and states are counted down to −12 eV, or −17 for Zn 3d, Ga 4s and Ga 4p. A shell may have gaps between its marks, so its centre is a mean and needn't be a level. Weight in a distant band can pull a mark far out, and the centre too.", "Densities of states are of both spins, and are converged to about 5%, except beside narrow peaks and in dips. Those at the Fermi level are averaged over about 0.1 eV, so beside a steep edge they take in its tail.", "The rest of the states lies in shells that aren't named, such as most elements' outer s, or in no orbital, as between the atoms. Most metals' empty p shells aren't projected on, so their neighbours' counts and shares take in part of that weight.", "The empty d shell of Sr is projected on for the shares, and not for the counts.", "The d shell of Sr is wide enough to take in part of the neighbours' states, so its weight at the Fermi level can be too high.", "The remaining notes are on the crystal's structure and ground state.", "r²SCAN puts the magnetic metals Cr, Fe and Co too low in energy beside many of their compounds, so one that has been made can seem unstable, most of all where that element is among its competing phases.", "r²SCAN can give a metal moments that are too large, or that the real one lacks, and can choose the wrong order."], "structure": {"cell": {"a": 4.67, "c": 4.536}, "sites": [["Sr", "1a", 0, 0, 0], ["Co", "1d", 0.5, 0.5, 0.5], ["Zn", "2e", 0, 0.5, 0.5], ["Ga", "1c", 0.5, 0.5, 0]], "relaxed_in": "r²SCAN", "starting_structure": "a calculated one from the Alexandria database"}, "values": {"filled_shells": {"Co 3d": {"electrons_per_atom": 8.1, "centre_eV": -2.15, "lower_mark_eV": -3.4, "upper_mark_eV": -1.2}, "Zn 3d": {"electrons_per_atom": 10.0, "centre_eV": -7.38, "lower_mark_eV": -7.6, "upper_mark_eV": -7.2}, "Ga 4s": {"electrons_per_atom": 1.5, "centre_eV": -6.46, "lower_mark_eV": -8.3, "upper_mark_eV": -3.7}, "Ga 4p": {"electrons_per_atom": 2.9, "centre_eV": -2.65, "lower_mark_eV": -5.7, "upper_mark_eV": -0.9}}, "states_at_the_fermi_level_per_eV_per_atom": 0.32, "mean_states_per_eV_per_atom_in_ranges_from_the_fermi_level": {"−1.5 to 0 eV": 0.43, "−0.3 to 0 eV": 0.18, "0 to 0.3 eV": 0.69, "0 to 1.5 eV": 0.49}, "shares_at_the_fermi_level_percent": {"Co 3d": 48, "Sr 4d": 23, "Ga 4p": 14, "Ga 4s": 1, "the rest": 14}, "states_at_the_fermi_level_per_eV_per_atom_of_its_element": {"Sr 4d": 0.37, "Co 3d": 0.76, "Zn 3d": 0.004, "Ga 4s": 0.008, "Ga 4p": 0.22}}, "ground_state": {"method": "r²SCAN", "program": "our DFT code", "energy_above_hull_meV_per_atom": 102, "magnetic_order": "antiferromagnetic"}, "notes_on_the_results": {"notes": ["Within 1.5 eV of the Fermi level the density of states, per eV and atom and averaged over about 0.1 eV, is highest (0.92) at +0.30 eV. It stays above half of that from +0.08 to +0.58 eV. Within 1.5 eV of the Fermi level it is lowest (0.13) at −0.30 eV."]}, "run_times": {"this_property": ["Our DFT code, r²SCAN single point with density of states, 2 runs (10 atoms, 8×8×8 k-mesh, 14×14×14 k-mesh for the density of states, spin-polarised): 46 to 51 s each on 16 vCPUs (AMD EPYC).", "Of these, the runs added for the analysis of the shells (methods run: r²SCAN) used 12 vCPU-minutes.", "Of these, the runs added for the analysis of the Fermi level (methods run: r²SCAN) used 14 vCPU-minutes.", "A calculation may also rest on runs that weren't added for it."]}}